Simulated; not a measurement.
{"formula": "Li4OsH6", "space_group": "R-3c", "property": "elastic stiffness", "method": {"name": "r²SCAN, from the stresses under strains of about 1% with the atoms relaxed, at 0 K", "program": "dft", "known_error": "In our tests of r²SCAN on semiconductors and insulators without moments, the bulk modulus was typically 6% from the measured one (167 crystals), and the shear modulus 4%, mostly too high (57)."}, "notes": ["The constants are the independent ones, in Voigt's notation, with x along a and y in the plane of a and b.", "The first three moduli are a polycrystal's, as Hill's means of Reuss's and Voigt's bounds, and they give the sound speeds and the Debye temperature. The hydrostatic bulk modulus is a single crystal's, in the limit of zero pressure. The minimum conductivity is Cahill's estimate of what vibrations alone would carry in the same solid fully disordered, at high temperature, and isn't the crystal's.", "An elastically stable crystal can still have unstable vibrations.", "The values leave out spin–orbit coupling.", "The remaining notes are on the crystal's structure and ground state.", "The gap in r²SCAN is typically 20 to 30% too narrow, by our tests.", "With spin–orbit coupling a gap in r²SCAN is usually too narrow, so it needn't be nearer the real one than the gap without."], "structure": {"cell": {"a": 8.201, "c": 10.082}, "sites": [["Li", "6a", 0, 0, 0.25], ["Li", "18e", 0.4022, 0, 0.25], ["Os", "6b", 0, 0, 0], ["H", "36f", 0.0461, 0.1892, 0.4015]], "relaxed_in": "r²SCAN", "starting_structure": "a calculated one from the Materials Project"}, "values": {"bulk_modulus_GPa": 18.7, "shear_modulus_GPa": 23.6, "young_modulus_GPa": 49.8, "poisson_ratio": 0.06, "elastically_stable": true, "elastic_constants_GPa": {"C11": 65.5, "C12": 4.5, "C13": -11.5, "C33": 74.1, "C44": 14.1, "C14": -4.9}, "density_g_per_cm3": 3.8, "hydrostatic_bulk_modulus_GPa": 18.7, "bulk_modulus_bounds_GPa": [18.7, 18.7], "shear_modulus_bounds_GPa": [20.6, 26.6], "universal_anisotropy_index": 1.5, "bulk_over_shear_modulus": 0.79, "young_moduli_along_x_y_z_GPa": [61.7, 61.7, 70.3], "linear_compressibilities_along_x_y_z_per_TPa": [17.4, 17.4, 18.9], "longitudinal_sound_speed_km_per_s": 3.63, "transverse_sound_speed_km_per_s": 2.49, "mean_sound_speed_km_per_s": 2.71, "debye_temperature_K": 390, "minimum_lattice_thermal_conductivity_W_per_m_K": 1.1}, "ground_state": {"method": "r²SCAN", "program": "dft", "energy_above_hull_meV_per_atom": 0, "magnetic_order": "none"}, "run_times": {"this_property": ["r²SCAN relaxation in a fixed cell for the elastic constants, 5 runs (22 atoms, 108 k-points): from 6 s (1 step) to 10 s (4 steps) on 16 vCPUs (AMD EPYC), summing to 43 s."]}}